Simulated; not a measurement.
{"formula": "Y2Zr24O51", "space_group": "Pmm2", "property": "Bader charges", "method": {"name": "r²SCAN, with Bader's analysis of the density", "program": "our DFT code", "known_error": "In our tests on over 100 crystals, our DFT code's and VASP's mean charges of an element differed by 0.01 e in the median, and by about 0.3 e at most, in perchlorates, where our DFT code's match a calculation with all the electrons."}, "notes": ["Sites are numbered by element in the order of the structure's list, and are given only where an element's atoms differ by 0.05 e or more.", "A Bader charge is not an oxidation state: in a salt it's usually smaller, and in an alloy it also counts how the atoms share the space.", "Our own script averages the atoms' charges, and gives any maximum of the density on a bond between two like atoms of a non-metal or metalloid to those atoms.", "The remaining notes are on the crystal's structure and ground state.", "The gap in r²SCAN is typically 20 to 30% too narrow, by our tests."], "structure": {"cell": {"a": 3.601, "b": 3.617, "c": 68.058}, "sites": [["Y", "1a", 0, 0, -0.0007], ["Y", "1d", 0.5, 0.5, 0.0451], ["Zr", "1a", 0, 0, 0.0825], ["Zr", "1a", 0, 0, 0.1591], ["Zr", "1a", 0, 0, 0.2358], ["Zr", "1a", 0, 0, 0.3125], ["Zr", "1a", 0, 0, 0.3893], ["Zr", "1a", 0, 0, 0.466], ["Zr", "1a", 0, 0, 0.5428], ["Zr", "1a", 0, 0, 0.6195], ["Zr", "1a", 0, 0, 0.6962], ["Zr", "1a", 0, 0, 0.7729], ["Zr", "1a", 0, 0, 0.8494], ["Zr", "1a", 0, 0, 0.9253], ["Zr", "1d", 0.5, 0.5, 0.1208], ["Zr", "1d", 0.5, 0.5, 0.1975], ["Zr", "1d", 0.5, 0.5, 0.2742], ["Zr", "1d", 0.5, 0.5, 0.351], ["Zr", "1d", 0.5, 0.5, 0.4277], ["Zr", "1d", 0.5, 0.5, 0.5045], ["Zr", "1d", 0.5, 0.5, 0.5812], ["Zr", "1d", 0.5, 0.5, 0.6579], ["Zr", "1d", 0.5, 0.5, 0.7347], ["Zr", "1d", 0.5, 0.5, 0.8113], ["Zr", "1d", 0.5, 0.5, 0.8875], ["Zr", "1d", 0.5, 0.5, 0.9628], ["O", "1b", 0, 0.5, 0.0228], ["O", "1b", 0, 0.5, 0.0672], ["O", "1b", 0, 0.5, 0.1056], ["O", "1b", 0, 0.5, 0.144], ["O", "1b", 0, 0.5, 0.1824], ["O", "1b", 0, 0.5, 0.2208], ["O", "1b", 0, 0.5, 0.2591], ["O", "1b", 0, 0.5, 0.2975], ["O", "1b", 0, 0.5, 0.3359], ["O", "1b", 0, 0.5, 0.3743], ["O", "1b", 0, 0.5, 0.4126], ["O", "1b", 0, 0.5, 0.451], ["O", "1b", 0, 0.5, 0.4894], ["O", "1b", 0, 0.5, 0.5278], ["O", "1b", 0, 0.5, 0.5661], ["O", "1b", 0, 0.5, 0.6045], ["O", "1b", 0, 0.5, 0.6429], ["O", "1b", 0, 0.5, 0.6812], ["O", "1b", 0, 0.5, 0.7195], ["O", "1b", 0, 0.5, 0.7579], ["O", "1b", 0, 0.5, 0.7961], ["O", "1b", 0, 0.5, 0.8341], ["O", "1b", 0, 0.5, 0.8718], ["O", "1b", 0, 0.5, 0.9089], ["O", "1b", 0, 0.5, 0.9453], ["O", "1b", 0, 0.5, 0.9813], ["O", "1c", 0.5, 0, 0.06], ["O", "1c", 0.5, 0, 0.0978], ["O", "1c", 0.5, 0, 0.136], ["O", "1c", 0.5, 0, 0.1743], ["O", "1c", 0.5, 0, 0.2126], ["O", "1c", 0.5, 0, 0.251], ["O", "1c", 0.5, 0, 0.2893], ["O", "1c", 0.5, 0, 0.3277], ["O", "1c", 0.5, 0, 0.3661], ["O", "1c", 0.5, 0, 0.4044], ["O", "1c", 0.5, 0, 0.4428], ["O", "1c", 0.5, 0, 0.4812], ["O", "1c", 0.5, 0, 0.5195], ["O", "1c", 0.5, 0, 0.5579], ["O", "1c", 0.5, 0, 0.5963], ["O", "1c", 0.5, 0, 0.6347], ["O", "1c", 0.5, 0, 0.673], ["O", "1c", 0.5, 0, 0.7114], ["O", "1c", 0.5, 0, 0.7498], ["O", "1c", 0.5, 0, 0.7882], ["O", "1c", 0.5, 0, 0.8266], ["O", "1c", 0.5, 0, 0.8652], ["O", "1c", 0.5, 0, 0.9038], ["O", "1c", 0.5, 0, 0.9428], ["O", "1c", 0.5, 0, 0.9817]], "relaxed_in": "r²SCAN", "starting_structure": "a calculated one from the Materials Project"}, "values": {"mean_charges_e": {"Y": 2.17, "Zr": 2.7, "O": -1.36}, "charges_of_unlike_sites_e": {"O1": -1.53, "O2": -1.36, "O3": -1.35, "O4": -1.35, "O5": -1.35, "O6": -1.35, "O7": -1.35, "O8": -1.35, "O9": -1.35, "O10": -1.35, "O11": -1.35, "O12": -1.35, "O13": -1.35, "O14": -1.35, "O15": -1.35, "O16": -1.35, "O17": -1.35, "O18": -1.35, "O19": -1.35, "O20": -1.35, "O21": -1.35, "O22": -1.35, "O23": -1.35, "O24": -1.35, "O25": -1.36, "O26": -1.38, "O27": -1.39, "O28": -1.35, "O29": -1.35, "O30": -1.35, "O31": -1.35, "O32": -1.35, "O33": -1.35, "O34": -1.35, "O35": -1.35, "O36": -1.35, "O37": -1.35, "O38": -1.35, "O39": -1.35, "O40": -1.35, "O41": -1.35, "O42": -1.35, "O43": -1.35, "O44": -1.35, "O45": -1.35, "O46": -1.35, "O47": -1.35, "O48": -1.35, "O49": -1.36, "O50": -1.36, "O51": -1.38}, "mean_basin_volumes_Å3": {"Y": 13.5, "Zr": 9.9, "O": 12.2}}, "ground_state": {"method": "r²SCAN", "program": "our DFT code", "energy_above_hull_meV_per_atom": 55, "magnetic_order": "none"}, "run_times": {"this_property": ["Our DFT code, r²SCAN single point with Bader charges (77 atoms, 90 k-points): 3.7 min on 16 vCPUs (AMD EPYC)."]}}